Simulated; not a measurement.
{"formula": "Mn5Al", "space_group": "Cmmm", "property": "Bader charges", "method": {"name": "r²SCAN, with Bader's analysis of the density", "program": "our DFT code", "known_error": "In our tests on over 100 crystals, our DFT code's and VASP's mean charges of an element differed by 0.01 e in the median, and by about 0.3 e at most, in perchlorates, where our DFT code's match a calculation with all the electrons."}, "notes": ["Sites are numbered by element in the order of the structure's list, and are given only where an element's atoms differ by 0.05 e or more.", "A range is over the atoms of one site, which the magnetic order or its distortion makes unlike.", "A Bader charge is not an oxidation state: in a salt it's usually smaller, and in an alloy it also counts how the atoms share the space.", "Our own script averages the atoms' charges, and gives any maximum of the density on a bond between two like atoms of a non-metal or metalloid to those atoms.", "Electrons between the atoms, as in an electride, count as an atom's unless the density has a maximum there.", "The remaining notes are on the crystal's structure and ground state.", "A non-collinear magnetic order, of which none was calculated, may be lower.", "r²SCAN can give a metal moments that are too large, or that the real one lacks, and can choose the wrong order.", "r²SCAN's large moments on Mn made several metals' volumes over 5% too large in our tests."], "caution": "The crystal's structure or ground state is in some doubt; see the notes after the results.", "values": {"mean_charges_e": {"Mn": -0.12, "Al": 0.6}, "charges_of_unlike_sites_e": {"Mn1": -0.22, "Mn2": {"from": -0.23, "to": 0.04}, "Mn3": {"from": -0.18, "to": 0.01}}, "mean_basin_volumes_Å3": {"Mn": 14.2, "Al": 11.7}}, "structure": {"cell": {"a": 3.87, "b": 11.063, "c": 3.867}, "sites": [["Mn", "2a", 0, 0, 0], ["Mn", "4i", 0, 0.334, 0], ["Mn", "4j", 0, 0.1692, 0.5], ["Al", "2c", 0.5, 0, 0.5]], "relaxed_in": "r²SCAN", "starting_structure": "a calculated one from the Alexandria database"}, "ground_state": {"method": "r²SCAN", "program": "our DFT code", "energy_above_hull_meV_per_atom": 24, "magnetic_order": "ferrimagnetic", "kind_of_order_is_decided_in_this_method": false}, "notes_on_the_results": {"notes": ["The remaining notes are on the crystal's structure and ground state.", "The crystal's relaxation moved far from the starting structure.", "The magnetic order is undecided, since most of the net moment is that of Mn spins, alone or in chains or layers, on which the other spins' couplings largely cancel, and no order was obtained that differs only in that these alternate.", "In its magnetic order, a distortion shifts atoms by up to 0.08 Å, which is averaged out in the structure that is given."]}, "run_times": {"this_property": ["Our DFT code, r²SCAN single point with Bader charges (6 atoms, 1,080 k-points, spin-polarised): 2.0 min on 4 vCPUs (AMD EPYC)."]}}